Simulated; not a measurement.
{"formula": "LaMgPt2Zn2", "space_group": "P-3m1", "property": "optical response and colour of a metal", "method": {"name": "r²SCAN", "program": "dft", "known_error": "In our tests on 21 metals, its reflectance near 633 nm missed the measured one by 4 percentage points in the median, but by 19 to 28 in copper, TiN and AuAl₂, and in an earlier test by 38 in VN."}, "notes": ["The spectrum is that of independent particles, without local fields or spin–orbit coupling. The free electrons' damping isn't calculated, but taken as 0.1 eV. The transitions between bands are smeared by 0.1 eV, and their lifetimes, which would smooth peaks and dips, are left out.", "A reflectance is a flat surface's at normal incidence, and the colour is that of its mirror reflection in daylight. They and ε are means over polarisations. The film is free-standing and has that mean ε, and the sunlight is AM1.5G. The sphere is far smaller than the wavelength, and a value for a range is a mean over photon energy. The dip is the lowest clear local minimum from 390 to 750 nm, and its place is only rough.", "r²SCAN misplaces the f levels of La, so the transitions from or to them are unreliable.", "The lowest plasmon is taken as the first energy at which ε₁ rises through zero with an ε₂ under 2, or under 5 if that zero is sharp. The strongest peak of energy loss can lie far higher. Over 8 eV ε₁ often grazes zero, so the plasmon can be many eV wide, and another zero could have counted. Its energy hasn't been tested against measurement."], "values": {"unscreened_plasma_energy_of_free_electrons_eV": 4.81, "least_unscreened_plasma_energy_over_polarisations_eV": 3.68, "polarisation_of_plasmon_and_onset": "across c", "lowest_plasmon_eV": 13.11, "interband_onset_eV": null, "reflectance_percent": {"450 nm": 43, "550 nm": 61, "633 nm": 64, "650 nm": 63}, "permittivity_at_633_nm": {"ε1": -7.8, "ε2": 21}, "dip_in_reflectance": {"wavelength_nm": 460, "reflectance_percent": 43}, "interband_ε2": {"0.5 eV": 44, "0.75 eV": 44, "1 eV": 38, "1.25 eV": 29, "1.5 eV": 22, "2 eV": 19, "3 eV": 13, "5 eV": 6.4}, "plasmonic_quality_−ε1/ε2_at_633_nm": 0.38, "colour_CIELAB": {"L*": 82, "a*": -1, "b*": 16, "C*": 16}, "sunlight_absorbed_by_an_opaque_piece_percent": 38, "daylight_through_a_10_nm_film_percent": 30, "width_of_hyperbolic_range_eV": 0.0, "absorption_of_a_small_sphere_in_water_um2_per_um3": {"400 to 700 nm": 20, "700 to 1350 nm": 4.9}, "mean_interband_ε2_from_800_to_2500_nm": 35}, "structure": {"cell": {"a": 4.401, "c": 6.883}, "sites": [["La", "1a", 0, 0, 0], ["Mg", "1b", 0, 0, 0.5], ["Pt", "2d", "1/3", "2/3", 0.2892], ["Zn", "2d", "1/3", "2/3", 0.6802]], "relaxed_in": "r²SCAN", "starting_structure": "a calculated one from the Alexandria database"}, "ground_state": {"method": "r²SCAN", "program": "dft", "energy_above_hull_meV_per_atom": 0, "magnetic_order": "none"}, "notes_on_the_results": {"notes": ["The free electrons' plasma energy is 4.81 eV (5.3 across c and 3.7 along c). The plasmon is given for light polarised across c, where the crystal conducts best. That polarisation's ε₁ first rises through zero at 2.81 eV, but with an ε₂ of 8.6 that is too damped to count as a plasmon. The lowest zero that is sharp, or has little loss, is the plasmon at 13.11 eV. By axis, the lowest plasmons are: none under 8 eV (a zero at 2.81 eV is too damped) across c and 7.51 eV (a zero at 0.84 eV is too damped) along c.", "Up to 8 eV, the mean ε₂ of the transitions between bands has a local peak of 13 at 3.1 eV. For light polarised across c, the ε₂ of the transitions between bands is already over 1 at 0.3 eV, the lowest energy that is looked at, so no onset is given. A clear window, in which it stays under 1 just above the plasmon, is looked for only where the plasmon lies under 5 eV.", "At 633 nm, depending on the polarisation, it reflects 66% across c and 59% along c, a contrast of 8 points by the unrounded values.", "Between 0.5 and 5 eV, a small sphere of it in water absorbs with its most prominent peak at 2.56 eV, where its cross-section for each volume is 30 μm² per μm³ and ε is −2.8 + 7.7i for the polarisation that absorbs most. By 5 eV that cross-section has risen further, to 78. The sphere's plasmon needs ε₁ near −3.5 and a small ε₂.", "From 0.85 eV to 1.92 eV, ε₁ is negative for one polarisation and positive for another, and that is the widest of several such stretches. But to count as hyperbolic it has to be larger in size than ε₂ in both, and no such range is 0.05 eV wide. Within that stretch it comes nearest at 1.00 eV, where ε is −17 + 44i across c and 5.0 + 32i along c."]}, "run_times": {"this_property": ["r²SCAN single point with independent-particle optics (6 atoms, 700 k-points, 98 bands, k·p interpolation between the k-points): 62 s on 4 vCPUs (AMD EPYC)."]}}